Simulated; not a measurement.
{"formula": "Cu2GaF6", "space_group": "Pnnm", "property": "phonon spectrum", "method": {"name": "harmonic phonons by finite displacements in r²SCAN", "program": "The DFT code for the forces and phonopy 4.13 for the interpolation, with our own scripts for the force constants and sums", "known_error": "In our tests on crystals that r²SCAN makes magnetic metals, the highest optical frequency at Γ, without any longitudinal shift, was typically 4% from the measured one and at worst 19% (12 crystals), but it gave a stable ferromagnet (hcp Co) a large imaginary mode in two programs."}, "notes": ["The force constants are from frozen waves at 8 distinct wavevectors, on a superlattice that is at least 9 Å across. The softest waves were calculated again with more k-points.", "The electrons are smeared by 0.15 eV, which weakens any anomaly that comes from the Fermi surface.", "On a superlattice under 10 Å across the displacements may be off by 5% or more, since it has few of the long waves on which they rest.", "The sums over the modes are given whether or not the crystal survives to each temperature, and leave out anharmonicity, thermal expansion, the electrons' part and the spins' part.", "The k-points can move a metal's low modes far: in our tests a denser mesh raised one by half in one metal, and made a large imaginary one real in another.", "The spectrum is that of this magnetic state, and weak moments that the real metal lacks could hide an instability.", "An instability that the Fermi surface causes between the calculated wavevectors could be missed, as could a weak one to a uniform strain.", "The Debye temperature is that of a Debye spectrum with the same mean frequency, and can lie far from the usual one, which rests on the sound waves.", "The dispersion's lines are in the reciprocal axes of the conventional cell, and run from Γ up to the wave that doubles the primitive cell. A point with * is interpolated, which is least sure for the lowest branches, and can make a real mode imaginary. On a superlattice under 10 Å across, a low mode with * can be off by half or more, as one was in our test of HfVGe.", "Wavevectors q are in the reciprocal axes of the conventional cell.", "The remaining notes are on the crystal's structure and ground state.", "r²SCAN can choose the wrong magnetic order, or give one to a crystal that really has none."], "caution": "Some of these results are doubtful; see the notes after them.", "values": {"has_imaginary_modes": false, "highest_frequency_cm-1": 550, "optical_frequencies_at_gamma_cm-1": [38, 66, 74, 78, 80, 89, 98, 110, 127, 132, 134, 142, 160, 160, 172, 175, 182, 183, 196, 201, 201, 208, 227, 231, 238, 242, 250, 260, 270, 272, 282, 285, 300, 310, 318, 332, 333, 335, 352, 352, 377, 404, 419, 429, 432, 490, 496, 501, 502, 547, 550], "frequencies_at_zone_boundary_cm-1": {"q = (0, 0, 1/2)": [34, 34, 44, 44, 65, 65, 85, 85, 98, 98, 113, 113, 137, 137, 143, 143, 176, 176, 179, 179, 183, 183, 198, 198, 211, 211, 223, 223, 255, 255, 266, 266, 284, 284, 297, 297, 317, 317, 337, 337, 339, 339, 361, 361, 399, 399, 434, 434, 497, 497, 501, 501, 548, 548], "q = (1/2, 0, 1/2)": [44, 44, 55, 55, 84, 84, 98, 98, 104, 104, 110, 110, 128, 128, 139, 139, 167, 167, 174, 174, 187, 187, 195, 195, 224, 224, 225, 225, 248, 248, 264, 264, 288, 288, 296, 296, 328, 328, 331, 331, 334, 334, 356, 356, 426, 426, 432, 432, 492, 492, 504, 504, 542, 542], "q = (0, 1/2, 0)": [52, 52, 65, 65, 75, 75, 83, 83, 100, 100, 105, 105, 117, 117, 140, 140, 156, 156, 176, 176, 193, 193, 216, 216, 225, 225, 225, 225, 251, 251, 260, 260, 291, 291, 294, 294, 318, 318, 331, 331, 342, 342, 356, 356, 418, 418, 432, 432, 496, 496, 499, 499, 549, 549], "q = (0, 1/2, 1/2)": [53, 53, 71, 71, 71, 71, 91, 91, 94, 94, 104, 104, 135, 135, 136, 136, 144, 144, 182, 182, 198, 198, 210, 210, 219, 219, 222, 222, 255, 255, 257, 257, 298, 298, 308, 308, 319, 319, 329, 329, 340, 340, 350, 350, 410, 410, 432, 432, 496, 496, 503, 503, 548, 548], "q = (1/2, 0, 0)": [55, 55, 62, 62, 77, 77, 87, 87, 107, 107, 113, 113, 135, 135, 136, 136, 144, 144, 179, 179, 183, 183, 193, 193, 222, 222, 224, 224, 247, 247, 276, 276, 285, 285, 303, 303, 321, 321, 334, 334, 335, 335, 356, 356, 419, 419, 436, 436, 494, 494, 504, 504, 540, 540], "q = (1/2, 1/2, 1/2)": [70, 70, 75, 75, 80, 80, 85, 85, 92, 92, 105, 105, 136, 136, 148, 148, 152, 152, 158, 158, 196, 196, 203, 203, 227, 227, 235, 235, 244, 244, 254, 254, 302, 302, 304, 304, 317, 317, 321, 321, 339, 339, 367, 367, 417, 417, 436, 436, 491, 491, 503, 503, 543, 543], "q = (1/2, 1/2, 0)": [71, 71, 73, 73, 81, 81, 84, 84, 88, 88, 115, 115, 132, 132, 136, 136, 149, 149, 178, 178, 190, 190, 207, 207, 218, 218, 236, 236, 239, 239, 258, 258, 305, 305, 307, 307, 314, 314, 319, 319, 344, 344, 364, 364, 422, 422, 430, 430, 494, 494, 504, 504, 541, 541]}, "dispersion_cm-1": {"(ζ, 0, 0)": {"ζ = 0": [0, 0, 0, 38, 66, 74, 78, 80, 89, 98, 110, 127, 132, 134, 142, 160, 160, 172, 175, 182, 183, 196, 201, 201, 208, 227, 231, 238, 242, 250, 260, 270, 272, 282, 285, 300, 310, 318, 332, 333, 335, 352, 352, 377, 404, 419, 429, 432, 490, 496, 501, 502, 547, 550], "ζ = 1/4*": [24, 31, 51, 56, 71, 80, 80, 81, 94, 103, 114, 126, 130, 135, 138, 150, 153, 156, 176, 182, 184, 190, 193, 204, 218, 219, 225, 226, 241, 260, 267, 274, 284, 286, 289, 296, 312, 323, 331, 331, 339, 347, 350, 370, 407, 426, 428, 436, 490, 499, 500, 504, 543, 546], "ζ = 1/2": [55, 55, 62, 62, 77, 77, 87, 87, 107, 107, 113, 113, 135, 135, 136, 136, 144, 144, 179, 179, 183, 183, 193, 193, 222, 222, 224, 224, 247, 247, 276, 276, 285, 285, 303, 303, 321, 321, 334, 334, 335, 335, 356, 356, 419, 419, 436, 436, 494, 494, 504, 504, 540, 540]}, "(0, ζ, 0)": {"ζ = 0": [0, 0, 0, 38, 66, 74, 78, 80, 89, 98, 110, 127, 132, 134, 142, 160, 160, 172, 175, 182, 183, 196, 201, 201, 208, 227, 231, 238, 242, 250, 260, 270, 272, 282, 285, 300, 310, 318, 332, 333, 335, 352, 352, 377, 404, 419, 429, 432, 490, 496, 501, 502, 547, 550], "ζ = 1/4*": [28, 34, 54, 62, 68, 78, 79, 85, 90, 96, 102, 118, 126, 127, 138, 155, 163, 165, 168, 175, 177, 208, 209, 210, 219, 220, 233, 235, 237, 253, 265, 267, 276, 278, 293, 302, 319, 319, 323, 334, 334, 342, 363, 367, 408, 423, 426, 434, 492, 497, 500, 502, 547, 550], "ζ = 1/2": [52, 52, 65, 65, 75, 75, 83, 83, 100, 100, 105, 105, 117, 117, 140, 140, 156, 156, 176, 176, 193, 193, 216, 216, 225, 225, 225, 225, 251, 251, 260, 260, 291, 291, 294, 294, 318, 318, 331, 331, 342, 342, 356, 356, 418, 418, 432, 432, 496, 496, 499, 499, 549, 549]}, "(0, 0, ζ)": {"ζ = 0": [0, 0, 0, 38, 66, 74, 78, 80, 89, 98, 110, 127, 132, 134, 142, 160, 160, 172, 175, 182, 183, 196, 201, 201, 208, 227, 231, 238, 242, 250, 260, 270, 272, 282, 285, 300, 310, 318, 332, 333, 335, 352, 352, 377, 404, 419, 429, 432, 490, 496, 501, 502, 547, 550], "ζ = 1/4*": [17, 22, 42, 52, 60, 64, 76, 81, 88, 104, 120, 122, 135, 135, 139, 151, 163, 172, 175, 181, 186, 196, 196, 204, 204, 225, 225, 226, 251, 252, 261, 271, 281, 282, 286, 303, 311, 324, 326, 334, 339, 348, 353, 372, 400, 410, 432, 433, 492, 498, 500, 502, 547, 549], "ζ = 1/2": [34, 34, 44, 44, 65, 65, 85, 85, 98, 98, 113, 113, 137, 137, 143, 143, 176, 176, 179, 179, 183, 183, 198, 198, 211, 211, 223, 223, 255, 255, 266, 266, 284, 284, 297, 297, 317, 317, 337, 337, 339, 339, 361, 361, 399, 399, 434, 434, 497, 497, 501, 501, 548, 548]}}, "density_of_states": {"bin_width_cm-1": 40, "percent_of_modes": [1, 10, 12, 9, 10, 11, 7, 10, 11, 2, 7, 0, 7, 4]}, "mean_frequency_cm-1": 251, "mean_frequency_by_element_cm-1": {"Cu": 155, "Ga": 247, "F": 283}, "debye_temperature_of_the_mean_frequency_K": 481, "widest_gap_cm-1": 52, "branch_groups": [{"branches": 44, "range_cm-1": [0, 377], "kinetic_energy_percent": {"F": 62, "Cu": 27, "Ga": 11}}, {"branches": 4, "range_cm-1": [398, 438], "kinetic_energy_percent": {"F": 85, "Ga": 12}}, {"branches": 4, "range_cm-1": [490, 505], "kinetic_energy_percent": {"F": 83, "Ga": 16}}, {"branches": 2, "range_cm-1": [540, 550], "kinetic_energy_percent": {"F": 97}}], "zero_point_energy_meV_per_atom": 46.6, "vibrational_free_energy_meV_per_atom": {"50 K": 46, "100 K": 43, "200 K": 29, "298 K": 6, "600 K": -105, "1000 K": -311}, "vibrational_entropy_J_per_K_mol_atoms": {"50 K": 2.6, "100 K": 8.2, "200 K": 18.7, "298 K": 26.8, "600 K": 42.9, "1000 K": 55.3}, "isochoric_heat_capacity_J_per_K_mol_atoms": {"50 K": 5.0, "100 K": 11.4, "200 K": 18.7, "298 K": 21.6, "600 K": 24.0, "1000 K": 24.6}, "isochoric_specific_heat_at_298_K_J_per_g_K": 0.625, "mean_on_site_force_constant_N_per_m": {"Cu": 121, "Ga": 336, "F": 111}, "rms_displacement_along_one_axis_at_298_K_Å": {"Cu": 0.114, "Ga": 0.099, "F": 0.132}, "rms_displacement_along_one_axis_at_0_K_Å": {"Cu": 0.049, "Ga": 0.041, "F": 0.067}, "rms_displacement_by_axis_at_298_K_Å": {"Cu": {"a": 0.127, "b": 0.115, "c": 0.097}, "Ga": {"a": 0.114, "b": 0.09, "c": 0.09}, "F": {"a": 0.143, "b": 0.12, "c": 0.132}}}, "structure": {"cell": {"a": 4.852, "b": 5.465, "c": 8.558}, "sites": [["Cu", "4e", 0, 0, 0.1898], ["Ga", "2c", 0, 0.5, 0], ["F", "4g", 0.1745, 0.1847, 0], ["F", "8h", 0.2326, 0.6299, 0.1565]], "relaxed_in": "r²SCAN", "starting_structure": "a calculated one from the Alexandria database"}, "ground_state": {"method": "r²SCAN", "program": "dft", "energy_above_hull_meV_per_atom": 73, "magnetic_order": "ferromagnetic", "kind_of_order_is_decided_in_this_method": false}, "notes_on_the_results": {"notes": ["The zone's boundary is listed only where a wave doubles the cell. The softest mode there has 44% of its kinetic energy on Cu, 33% on F and 23% on Ga, and moves the atoms mostly along a.", "It's calculated as a metal, without LO–TO splitting, so if the real crystal has a gap, the top of each band of modes may be too low.", "The forces are those of its calculated ferromagnetic order at 0 K.", "The remaining notes are on the crystal's structure and ground state.", "The magnetic order is undecided, since the lowest states are too close to rank with confidence.", "Without a U, the gap in r²SCAN of a compound with moments on an open d shell can be several times too narrow."]}, "run_times": {"this_property": ["r²SCAN single point, 83 runs (spin-polarised): from 16 s (18 atoms, 192 k-points) to 4.6 min (36 atoms, 192 k-points) on 16 vCPUs (AMD EPYC), summing to 2.4 h.", "phonopy, phonon spectrum and thermal properties from given force constants (18 atoms): 2 s on 4 vCPUs (AMD EPYC).", "phonopy, phonon density of states from given force constants (18 atoms): 2 s on 4 vCPUs (AMD EPYC).", "phonopy, phonon dispersion from given force constants (18 atoms): 2 s on 4 vCPUs (AMD EPYC).", "Together these used 39 vCPU-hours."]}}